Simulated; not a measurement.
{"property": "formation energy and charge levels of a defect in a 2D semiconductor or insulator", "host": "monolayer PtSe₂ (1T)", "formula": "PtSe2", "defect": "Pd on a site of Pt beside a vacancy on a site of Se", "symbol": "Pd_Pt–v_Se", "series": ["Atoms on a site of Pt, beside a vacancy on a site of Se, in monolayer PtSe₂, with what is put in changing", "Monolayers with Pd on the site of a cation beside a vacancy on the site of an anion, with the host changing"], "method": "Plane-wave PAW DFT in our DFT code, on a free-standing monolayer that repeats only in its plane, with no symmetry and no vibrations. r²SCAN+rVV10 made 68 rough relaxations in a cell of 36 sites at one k-point, from different sites, remade bonds, random moves and net spins, and from the lowest neutral shapes among 120 relaxations in the learned potential PET-MAD and in another. r²SCAN+rVV10 relaxed the lowest few at each charge in the main cell of 75 sites at Γ, and HSE06, which has no dispersion here, relaxed the lowest few of those, and each charge's shape at the next. r²SCAN+rVV10 also tried HSE06's lowest. rev-vdW-DF2 relaxed only r²SCAN+rVV10's lowest, or failing that HSE06's. Each of these three functionals has its own lattice, which is held. Forces were brought under 0.025 eV/Å. The charges from −2 to +2 were tried. The screened hybrid is a single point on HSE06's structure. It is r²SCAN with a share of exact exchange that follows the sheet's calculated screening, from 6% at short range to 100% at long range. Spin–orbit coupling is only in the values that name it, which are single points with any moment along the normal. Each listed charge's lowest state in the main cell was tested by our DFT code's search for lower electronic states. A charged cell is corrected to a lone defect by our own form of the dielectric-slab correction (after Komsa and others, Phys. Rev. X 4, 031044), with r²SCAN+rVV10's static polarisabilities and the far atoms' potentials.", "lab_check_and_known_error": "This kind missed its lab check for levels, sites and ionisation energies, and passed it for the type of doping. The levels were measured by tunnelling in Mo and W dichalcogenides on substrates, while these sheets are free, and are themselves uncertain by 0.1 to 0.35 eV. With spin–orbit shifts added, HSE06's one-electron levels missed 21 measured depths by 0.30 eV on average (14% of the gap, against a mark of 10%), mostly by being shallower, and ordered 87% of clearly different pairs rightly. Its charge transition levels missed 12 by 0.29 eV (15%), the screened hybrid's by 0.27 (14%), and both ordered only 55% rightly. HSE06 had the measured type of doping in 24 of 26 cases, and the site, shape or spin in 10 of 14, some of them measured on thicker crystals, and two hosts' ionisation energies missed by 3% on average. Before doubtful measurements were set aside those were 25 of 29, 10 of 15 and, for three hosts, 6%. No formation energy was checked against a measurement. In r²SCAN+rVV10, and mostly in Mo and W dichalcogenides, a cell about twice as large moved formation energies and levels by 0.02 eV on average (under 1% of the mean energy or gap), though a shallow carrier's can move by 0.2. In that functional VASP repeated 49 formation energies to 0.02 eV on average (0.7% of their mean size), and 99 levels to under 0.01 eV (0.3% of the gap). In 59 cases from across this kind, a search with three times the starts found an HSE06 state that was over 0.1 eV lower (4% of a typical gap) at 10 of 195 charges, by up to 0.85 eV, though at none in a Mo or W dichalcogenide.", "definitions": "A defect counts as named while its guests stay near their sites and no other atom leaves its own by most of a bond. Other defects of the same atoms, such as swaps, weren't searched in full. Charge transition levels are thermodynamic, between the lowest shapes and spins found at each charge, and include the weakly screened energy of charging a sheet in vacuum. Of the band gaps, only the screened hybrid's and G₀W₀'s have that energy too, so a level just beyond another method's edge (a negative depth) can be inside a free sheet's gap. The screened hybrid's depths can be a few tenths of an eV too large, as its gap is mostly wider than G₀W₀'s and lacks spin–orbit coupling. A substrate or a dielectric would narrow the gap, and make donors and acceptors shallower. A carrier spreads over the cell if its mean weight on the outer half of the atoms is over 60% of that on all. A charge that is only such a carrier isn't counted, and a method that doesn't hold a charge has no value for its levels. A defect that is positive at mid-gap acts as a donor, and one that is negative as an acceptor, while a neutral one may still be a deep trap. There two charges are given where a level lies within 0.1 eV, and a neutral defect's spread carrier counts as given up. The screening length is 2π times the in-plane polarisability. One-electron levels are Kohn–Sham eigenvalues above that method's valence band, aligned by the far atoms with no charge correction. They're among the ten bands on either side of the last filled one, less those that spread over the cell. Without spin or spin–orbit coupling each holds two electrons. HSE06's solid reservoirs have r²SCAN+rVV10's cells, which are scaled to its own minimum unless they hold layers, chains or molecules. In a limit that is rich in one of the host's elements, the monolayer sets the other's, and no further compound is considered. A method in which the monolayer is unstable against its elements has no such limits. Heights count from the bent sheet, and nearest atoms are in Å from the defect's middle, with z along the normal. Moments are Hirshfeld's. A small v is a vacancy.", "notes": ["HSE06 suits metals poorly, so its formation energies that rest on metallic Pt are less sure, though the levels don't rest on that. In HSE06, r²SCAN+rVV10 and rev-vdW-DF2 that metal has a cohesion of about 4.9, 6.1 and 5.9 eV an atom.", "HSE06 suits metals poorly, so its formation energies that rest on metallic Pd are less sure, though the levels don't rest on that. In HSE06, r²SCAN+rVV10 and rev-vdW-DF2 that metal has a cohesion of about 3.0, 4.4 and 4.0 eV an atom.", "Pd_Pt–v_Se(0) has opposed moments in HSE06, which favours them, so it may be a broken-symmetry stand-in for the true spin state. Its largest moment is 0.2 μB there, and 0.0 in r²SCAN+rVV10.", "Pd_Pt–v_Se(-2) is counted, in r²SCAN+rVV10 and the runs that start from it, with a net spin of 2 μB.", "Pd_Pt–v_Se(-2) has another spin within 0.05 eV in HSE06, so its spin is undecided.", "Pd_Pt–v_Se(-2) has opposed moments in HSE06, which favours them, so it may be a broken-symmetry stand-in for the true spin state. Its largest moment is 0.4 μB there, and 0.3 in r²SCAN+rVV10.", "In HSE06 the level to the charge +2 lies well inside the valence band, and isn't listed."], "host_values": {"lattice_constants_Å": {"HSE06": [3.692], "r²SCAN+rVV10": [3.684], "rev-vdW-DF2": [3.719]}, "bonds_in_HSE06_Å": {"Pt–Se": [2.5]}, "band_gap_eV": {"HSE06": 1.98, "screened hybrid": 2.47, "r²SCAN+rVV10": 1.57, "rev-vdW-DF2": 1.3, "r²SCAN+rVV10 with spin–orbit coupling": 1.4, "G₀W₀ from r²SCAN, on HSE06's structure": 2.35}, "valence_band_from_the_vacuum_eV": {"HSE06": -6.13, "screened hybrid": -6.44, "r²SCAN+rVV10": -5.95, "rev-vdW-DF2": -5.86, "r²SCAN+rVV10 with spin–orbit coupling": -5.75}, "static_screening_length_in_r²SCAN+rVV10_Å": 45.9, "formation_energy_eV_per_formula_unit": {"HSE06": -1.55, "r²SCAN+rVV10": -1.06, "rev-vdW-DF2": -0.88}}, "formation_energy_when_neutral_eV": {"from fcc Pd, fcc Pt and solid Se (P3_121)": {"HSE06": 2.39, "r²SCAN+rVV10": 2.26, "rev-vdW-DF2": 1.98}, "on the two limits": "They are lower bounds, since a guest's own compounds with the host's elements may form first, which can raise them by several eV.", "Pt-rich, with Pd from fcc Pd": {"HSE06": 1.61, "r²SCAN+rVV10": 1.73, "rev-vdW-DF2": 1.54}, "Se-rich, with Pd from fcc Pd": {"HSE06": 0.84, "r²SCAN+rVV10": 1.2, "rev-vdW-DF2": 1.1}}, "energy_to_part_it_into_its_two_neutral_defects_eV": {"HSE06": 0.33, "r²SCAN+rVV10": 0.27, "rev-vdW-DF2": 0.24}, "charge_with_the_Fermi_level_at_mid_gap": {"HSE06": "0", "screened hybrid": "0", "r²SCAN+rVV10": "0", "rev-vdW-DF2": "0"}, "charges_stable_within_the_gap": {"HSE06": [1, 0, -1], "screened hybrid": [1, 0, -1]}, "charge_transition_levels": [{"transition": "(+1/0)", "from_the_vacuum_eV": {"HSE06": -5.82, "screened hybrid": -5.88, "r²SCAN+rVV10": -5.9, "rev-vdW-DF2": -5.9, "r²SCAN+rVV10 with spin–orbit coupling": -5.88}, "above_the_valence_band_eV": {"HSE06": 0.31, "screened hybrid": 0.56, "r²SCAN+rVV10": 0.05, "rev-vdW-DF2": -0.04, "r²SCAN+rVV10 with spin–orbit coupling": -0.13}, "below_the_conduction_band_eV": {"HSE06": 1.67, "screened hybrid": 1.91, "r²SCAN+rVV10": 1.52, "rev-vdW-DF2": 1.34, "r²SCAN+rVV10 with spin–orbit coupling": 1.52}}, {"transition": "(0/-1)", "from_the_vacuum_eV": {"HSE06": -4.75, "screened hybrid": -4.71, "r²SCAN+rVV10": -4.59, "rev-vdW-DF2": -4.57, "r²SCAN+rVV10 with spin–orbit coupling": -4.58}, "above_the_valence_band_eV": {"HSE06": 1.39, "screened hybrid": 1.73, "r²SCAN+rVV10": 1.36, "rev-vdW-DF2": 1.29, "r²SCAN+rVV10 with spin–orbit coupling": 1.17}, "below_the_conduction_band_eV": {"HSE06": 0.59, "screened hybrid": 0.74, "r²SCAN+rVV10": 0.21, "rev-vdW-DF2": 0.02, "r²SCAN+rVV10 with spin–orbit coupling": 0.22}}, {"transition": "(-1/-2)", "caution": "Some of these results are doubtful; see the notes after them.", "from_the_vacuum_eV": {"HSE06": -3.8, "screened hybrid": -3.76, "r²SCAN+rVV10": -3.73, "rev-vdW-DF2": -3.75, "r²SCAN+rVV10 with spin–orbit coupling": -3.7}, "above_the_valence_band_eV": {"HSE06": 2.33, "screened hybrid": 2.68, "r²SCAN+rVV10": 2.22, "rev-vdW-DF2": 2.12, "r²SCAN+rVV10 with spin–orbit coupling": 2.05}, "below_the_conduction_band_eV": {"HSE06": -0.35, "screened hybrid": -0.2, "r²SCAN+rVV10": -0.65, "rev-vdW-DF2": -0.81, "r²SCAN+rVV10 with spin–orbit coupling": -0.65}, "notes_on_the_results": {"caution": ["At the charge -2, r²SCAN+rVV10 has another shape or spin than HSE06, and rev-vdW-DF2 starts from that."]}}], "agreement_of_the_methods": "HSE06, r²SCAN+rVV10 and rev-vdW-DF2 agree on the sign of the formation energy from the elements, and span 0.41 eV, or 17% of the largest. HSE06, screened hybrid, r²SCAN+rVV10 and rev-vdW-DF2 agree on its charge at mid-gap. From the vacuum, the 4 functionals' (+1/0) levels span 0.08 eV, or 4% of HSE06's gap. From the vacuum, the 4 functionals' (0/-1) levels span 0.18 eV, or 9% of HSE06's gap. From the vacuum, the 4 functionals' (-1/-2) levels span 0.07 eV, or 4% of HSE06's gap.", "states": [{"charge": 1, "method": "HSE06", "net_spin_μB": 1, "structure": "One Pd lies on a site of Pt, with 5 Se at 2.48 (×4) and 2.54 Å. A site of Se is empty, and around it Pt–Pt is 3.69 Å, against 3.69 Å in the perfect sheet. The two sites are 2.50 Å apart.", "largest_moments_μB": ["Se 0.28", "Pd 0.16", "Se 0.06", "Se 0.06", "Se 0.06", "Se 0.06", "Pt 0.05"], "Bader_charges_e": ["Pd +0.20"], "one_electron_levels_in_the_gap_eV": {"HSE06": ["0.22: up, filled, 71% on Se, 16% on Pt, 13% on Pd", "1.11: up, empty, 59% on Se, 28% on Pt, 13% on Pd", "1.43: up, empty, 56% on Se, 42% on Pt", "0.78: down, empty, 65% on Se, 28% on Pt, 7% on Pd", "1.59 (×2): down, empty, 58% on Se, 31% on Pt, 10% on Pd"], "r²SCAN+rVV10 with spin–orbit coupling": ["0.01: filled", "0.21: empty", "0.65: empty", "0.87 (×2): empty", "1.03: empty", "1.35 (×2): empty"]}, "charge_correction_eV": 0.71, "nearest_atoms": ["Pd 0.00 -1.05 -0.04", "Se -1.82 -2.11 1.27", "Se 1.82 -2.11 1.27", "Se 1.84 -0.01 -1.32", "Se -1.84 -0.01 -1.32", "Pt -1.84 2.11 -0.07", "Pt 1.84 2.11 -0.07", "Se 0.00 -3.24 -1.33", "Se 0.00 3.17 -1.34", "Se -1.82 4.20 1.28", "Se 1.82 4.20 1.28", "Se 3.64 1.05 1.28", "Se -3.64 1.05 1.28", "Pt 1.84 -4.27 -0.02", "Pt -1.84 -4.27 -0.02", "Pt 3.68 -1.08 -0.02", "Pt -3.68 -1.08 -0.02"]}, {"charge": 0, "method": "HSE06", "net_spin_μB": 0, "structure": "One Pd lies 0.05 Å sideways from a site of Pt, with 5 Se at 2.46 (×2), 2.49 (×2) and 2.59 Å. A site of Se is empty, and around it Pt–Pt is 3.63 Å, against 3.69 Å in the perfect sheet. The two sites are 2.50 Å apart.", "largest_moments_μB": ["Se 0.24", "Pd 0.18", "Pt -0.10", "Pt -0.10", "Se -0.10", "Se -0.10"], "Bader_charges_e": ["Pd +0.21"], "one_electron_levels_in_the_gap_eV": {"HSE06": ["0.38: up, filled, 69% on Se, 16% on Pd, 15% on Pt", "1.36: up, empty, 58% on Se, 33% on Pt, 9% on Pd", "1.76: up, empty, 56% on Se, 42% on Pt", "0.50: down, filled, 66% on Se, 29% on Pt, 5% on Pd", "1.47: down, empty, 56% on Se, 43% on Pt", "1.60: down, empty, 60% on Se, 23% on Pd, 18% on Pt"], "r²SCAN+rVV10 with spin–orbit coupling": ["0.21 (×2): filled", "0.90 (×2): empty", "1.09 (×2): empty"]}, "nearest_atoms": ["Pd 0.00 -1.04 -0.06", "Se 1.82 -2.12 1.27", "Se -1.82 -2.12 1.27", "Se 1.83 -0.01 -1.35", "Se -1.83 -0.01 -1.35", "Pt 1.81 2.09 -0.09", "Pt -1.81 2.09 -0.09", "Se 0.00 -3.27 -1.37", "Se 0.00 3.16 -1.37", "Se 3.62 1.04 1.27", "Se -3.62 1.04 1.27", "Se -1.81 4.19 1.27", "Se 1.81 4.19 1.27", "Pt 1.83 -4.27 -0.02", "Pt -1.83 -4.27 -0.02", "Pt 3.67 -1.08 -0.04", "Pt -3.67 -1.08 -0.04"], "next_states_found": [{"higher_by_eV": {"HSE06": 0.24}, "net_spin_μB": 2, "structure": "One Pd lies on a site of Pt, with 5 Se at 2.47 (×3), 2.48 and 2.67 Å. A site of Se is empty, and around it Pt–Pt is 3.67 Å, against 3.69 Å in the perfect sheet. The two sites are 2.50 Å apart."}]}, {"charge": -1, "method": "HSE06", "net_spin_μB": 1, "structure": "One Pd lies on a site of Pt, with 5 Se at 2.46 (×2), 2.49 (×2) and 2.66 Å. A site of Se is empty, and around it Pt–Pt is 3.65 Å, against 3.69 Å in the perfect sheet. The two sites are 2.50 Å apart.", "largest_moments_μB": ["Se 0.38", "Se 0.35", "Pt 0.34", "Pd 0.31", "Pt -0.29", "Se -0.29"], "Bader_charges_e": ["Pd +0.23"], "one_electron_levels_in_the_gap_eV": {"HSE06": ["0.22: up, filled, 73% on Se, 15% on Pt, 12% on Pd", "0.68: up, filled, 63% on Se, 28% on Pt, 9% on Pd", "1.85: up, empty, 56% on Se, 42% on Pt", "0.56: down, filled, 66% on Se, 31% on Pt", "1.62: down, empty, 58% on Se, 23% on Pt, 18% on Pd"], "r²SCAN+rVV10 with spin–orbit coupling": ["0.22: filled", "0.42: filled", "0.73: filled", "1.10: empty", "1.19: empty", "1.32: empty"]}, "charge_correction_eV": 0.75, "nearest_atoms": ["Pd -0.01 -1.06 -0.04", "Se 1.83 -2.11 1.27", "Se -1.82 0.00 -1.31", "Se 1.81 0.01 -1.30", "Se -1.82 -2.13 1.27", "Pt 1.83 2.13 -0.06", "Pt -1.82 2.12 -0.06", "Se 0.00 -3.34 -1.40", "Se 0.01 3.17 -1.32", "Se -3.64 1.05 1.27", "Se 3.65 1.07 1.26", "Se -1.81 4.22 1.26", "Se 1.84 4.23 1.25", "Pt -3.67 -1.07 -0.03", "Pt 3.68 -1.06 -0.03", "Pt 1.84 -4.26 -0.02", "Pt -1.83 -4.27 -0.02"], "next_states_found": [{"higher_by_eV": {"HSE06": 0.19}, "net_spin_μB": 3, "structure": "One Pd lies on a site of Pt, with 5 Se at 2.46 (×2), 2.48 (×2) and 2.66 Å. A site of Se is empty, and around it Pt–Pt is 3.71 Å, against 3.69 Å in the perfect sheet. The two sites are 2.50 Å apart."}]}, {"charge": -2, "method": "HSE06", "net_spin_μB": 0, "structure": "One Pd lies 0.08 Å sideways from a site of Pt, with 5 Se at 2.44 (×2), 2.46 (×2) and 3.08 Å. A site of Se is empty, and around it Pt–Pt is 3.67 Å, against 3.69 Å in the perfect sheet. The two sites are 2.50 Å apart.", "largest_moments_μB": ["Pt -0.36", "Pt 0.36", "Se 0.34", "Se -0.34"], "Bader_charges_e": ["Pd +0.18"], "one_electron_levels_in_the_gap_eV": {"HSE06": ["0.06: up, filled, 84% on Se, 12% on Pt", "0.10: up, filled, 83% on Se, 14% on Pt", "0.51: up, filled, 69% on Se, 27% on Pt", "0.91: up, filled, 68% on Se, 17% on Pt, 15% on Pd", "0.06: down, filled, 84% on Se, 12% on Pt", "0.10: down, filled, 83% on Se, 14% on Pt", "0.51: down, filled, 69% on Se, 27% on Pt", "0.91: down, filled, 68% on Se, 17% on Pt, 15% on Pd"], "r²SCAN+rVV10 with spin–orbit coupling": ["0.04 (×2): filled", "0.31: filled", "0.66: filled", "0.81: filled", "0.90: filled", "1.27: empty"]}, "charge_correction_eV": 3.01, "nearest_atoms": ["Pd 0.00 -1.03 -0.01", "Se 1.80 -2.17 1.21", "Se -1.80 -2.17 1.21", "Se 1.81 0.00 -1.30", "Se -1.81 0.00 -1.30", "Pt -1.84 2.10 -0.05", "Pt 1.84 2.10 -0.05", "Se 0.00 -3.67 -1.59", "Se 0.00 3.14 -1.30", "Se 3.65 1.03 1.26", "Se -3.65 1.03 1.26", "Se -1.83 4.20 1.27", "Se 1.83 4.20 1.27", "Pt 3.67 -1.10 -0.04", "Pt -3.67 -1.10 -0.04", "Pt 1.84 -4.32 -0.06", "Pt -1.84 -4.32 -0.06"], "next_states_found": [{"higher_by_eV": {"HSE06": 0.04}, "net_spin_μB": 2, "structure": "One Pd lies 0.06 Å sideways from a site of Pt, with 5 Se at 2.44 (×2), 2.47 (×2) and 2.96 Å. A site of Se is empty, and around it Pt–Pt is 3.69 Å, against 3.69 Å in the perfect sheet. The two sites are 2.50 Å apart."}]}], "run_times": ["r²SCAN+rVV10 single point in our DFT code (36 atoms): 16 s on 4 vCPUs (AMD EPYC).", "r²SCAN+rVV10 rough relaxations of the search, up to eight in turn, in our DFT code, 16 runs (35 atoms): 31 to 1,945 s each on 4 vCPUs (AMD EPYC, Intel Xeon).", "relaxations with a learned potential, and not DFT (35 atoms): 15 s on one shared H100.", "relaxations with the learned potential PET-MAD, and not DFT (35 atoms): 37 s on 16 vCPUs (Intel Xeon).", "r²SCAN+rVV10 single point in our DFT code, 7 runs (74 to 75 atoms): 33 to 301 s each on 16 vCPUs (AMD EPYC, Intel Xeon).", "r²SCAN+rVV10 relaxation in our DFT code, 10 runs (74 atoms): 66 to 379 s each on 16 vCPUs (AMD EPYC, Intel Xeon).", "HSE06 single point in our DFT code (75 atoms): 15 s on one H200.", "HSE06 relaxation in our DFT code, 9 runs (74 atoms): 124 to 884 s each on 16 vCPUs (AMD EPYC, AMD EPYC 9755, Intel Xeon, Intel Xeon 6975P-C).", "HSE06 relaxation in our DFT code, 7 runs (74 atoms): 11 to 23 s each on one H100.", "HSE06 search for a lower electronic state in our DFT code, 5 runs (74 atoms): 30 to 63 s each on one H100.", "r²SCAN+rVV10 search for a lower electronic state in our DFT code, 6 runs (74 atoms): 201 to 946 s each on 16 vCPUs (AMD EPYC, Intel Xeon).", "screened hybrid single point in our DFT code (75 atoms): 23 s on one H200.", "screened hybrid single point with a search for a lower electronic state in our DFT code, 5 runs (74 atoms): 39 to 133 s each on one H100.", "rev-vdW-DF2 single point in our DFT code (75 atoms): 21 s on 16 vCPUs (AMD EPYC).", "rev-vdW-DF2 relaxation with a search for a lower electronic state in our DFT code, 5 runs (74 atoms): 47 to 880 s each on 16 vCPUs (AMD EPYC, Intel Xeon).", "r²SCAN+rVV10 spin–orbit single point in our DFT code (75 atoms): 12 s on one H100.", "r²SCAN+rVV10 spin–orbit single point with a search for a lower electronic state in our DFT code, 5 runs (74 atoms): 20 to 104 s each on one H100."]}